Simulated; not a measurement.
{"material": "ScPd₂Ga on BAs(110)", "family": "metallic compounds on III–V and II–VI semiconductors", "design": {"semiconductor": "BAs", "face": "(110)", "contact": "ScPd2Ga"}, "name": "ScPd₂Ga on BAs(110)", "semiconductor": "BAs", "semiconductor_face": "(110)", "contact": "ScPd2Ga", "contact_structure": "relaxed from COD 1523491", "contact_space_group": "Fm-3m", "spin": "none, so any magnetic order is left out", "terminating_element": null, "segregated_element": null, "method": "Periodic cells of alternating semiconductor and contact, each with two interfaces and its own orientation of the contact, which takes the strain. The learned potential PET-MAD chose each cell's endings and arrangement. Our DFT code then relaxed all but the semiconductor's middle in r²SCAN (PAW, 480 eV). A barrier joins r²SCAN's Fermi level to the bulk's HSE06 band edges through the electrostatic potential in that middle, with spin–orbit coupling in the valence edge. It and the interface energy are means of the cell's two interfaces. The interface energy is against the bulk semiconductor and the strained contact, whose strain energy is the learned potential's, at the chemical potentials given, which are in the middle of any range that is left free, and against the pure element for any added atoms. That with no reservoir has each cell at the potentials that favour it least, of those that the two crystals allow. A relaxation has settled once its forces are under 0.12 eV/Å and the next step promises under 0.03 eV, or once they are under 0.35 eV/Å and two steps have gained under 0.03 eV.", "check_against_measurements": {"summary": "This method failed its comparison with measurements on such contacts. Against 47 published barriers of cleanly laid contacts on III–V crystals, nearly all pure metals and two on an antimony-covered face, it was 0.30 eV off (root mean square), and 0.19 eV too low on average. The difference between two contacts on one crystal was 0.22 eV off, which is worse than the 0.17 eV of predicting none, though the difference between two semiconductors under one metal did beat that. These compounds, the ordered alloys and interface energies are unchecked. So these values are this method's, and aren't known to be a real contact's.", "properties": {}}, "notes": ["arsenic's chemical potential is against its layers as r²SCAN relaxed them, which lie much further apart than in grey arsenic", "every interface is clean and at 0 K; the search lets the outer 3 to 4 Å of each crystal mix, which for a reactive metal can take up most or all of the contact, as that may be only 11 Å thick", "the search is short and can miss the lowest arrangement, and the barriers have no image lowering or band bending", "the k-mesh is shifted to leave out the zone's centre, so states at a band's very edge aren't sampled; a negative barrier means that the Fermi level lies in the band, and its size is rough", "VASP supplied the band edges' small steps from the k-mesh to the true extrema, and the spin–orbit shift"], "caution": "Some of these results are doubtful; see the notes after them.", "electron_barrier_eV": 1.46, "hole_barrier_eV": 0.3, "hse06_band_gap_eV": 1.76, "interface_energy_J_per_m2": 0.95, "interface_energy_with_no_reservoir_J_per_m2": 1.24, "values_are": "means over the cells", "cells_without_a_result": 0, "barrier_standard_error_eV": 0.14, "barrier_standard_error_is": "from these cells' scatter", "chemical_potentials_against_the_elements_eV": {"B": -0.1, "As": -0.1, "Sc": -1.2, "Pd": -0.6, "Ga": -1.2}, "cells": [{"contact_face": "(100)", "contact_strains_percent": [6.8, 0.7], "area_angstrom2": 64.8, "formula": "As53B45Ga12Pd29Sc14", "electron_barrier_eV": 1.32, "hole_barrier_eV": 0.44, "interface_energy_J_per_m2": 0.97, "k_mesh": [4, 4, 1], "largest_force_eV_per_angstrom": 0.101, "relaxation_settled": true, "thickest_mixed_layer_angstrom": 1.7, "contact_atoms": 55, "contact_atoms_over_3.6_angstrom_from_the_semiconductors": 30, "structure_from_the_learned_potential": {"lattice_angstrom": [[-6.769, 0.0, 0.0], [-3.384, -9.573, 0.0], [0.353, 4.663, 35.558]], "species": ["Pd", "Pd", "Pd", "Pd", "Pd", "Pd", "Ga", "Ga", "Sc", "Ga", "Sc", "Sc", "As", "Pd", "Pd", "Pd", "Pd", "Pd", "Sc", "As", "As", "As", "As", "As", "B", "B", "As", "B", "B", "As", "As", "As", "B", "As", "As", "B", "B", "As", "B", "B", "As", "B", "As", "B", "As", "B", "As", "B", "As", "B", "As", "B", "As", "B", "As", "B", "As", "B", "As", "B", "As", "B", "As", "B", "As", "B", "As", "B", "As", "B", "As", "B", "As", "B", "As", "B", "As", "B", "As", "B", "As", "B", "As", "B", "As", "B", "As", "B", "As", "B", "As", "B", "As", "B", "As", "B", "As", "B", "As", "B", "As", "B", "As", "As", "B", "B", "As", "As", "B", "B", "As", "As", "B", "As", "As", "As", "Sc", "Pd", "Pd", "Pd", "Pd", "Pd", "Pd", "Sc", "Ga", "Sc", "Ga", "Sc", "Ga", "Pd", "Pd", "Pd", "Pd", "Pd", "Pd", "Sc", "Sc", "Sc", "Ga", "Ga", "Ga", "Pd", "Pd", "Pd", "Pd", "Pd", "Pd", "Sc", "Sc", "Sc", "Ga", "Ga", "Ga"], "cartesian_positions_angstrom": [[-5.346, -8.281, -15.03], [-1.97, -1.648, -14.871], [-2.029, -4.949, -14.844], [-8.952, -8.046, -14.782], [-5.29, -4.536, -14.776], [-5.552, -1.567, -14.667], [-3.686, -0.116, -13.468], [-3.803, -6.229, -13.399], [-6.633, -6.712, -13.31], [-7.218, -3.067, -13.216], [-3.486, -3.088, -12.995], [-0.807, 0.011, -12.884], [-8.883, -7.989, -12.226], [-8.407, -5.203, -12.072], [-5.611, -4.51, -11.951], [-5.298, -1.322, -11.853], [-4.536, -7.148, -11.098], [-1.714, -2.764, -10.746], [-6.806, -8.668, -10.609], [-3.516, -4.939, -10.535], [-0.456, -0.74, -10.359], [-6.779, -5.904, -10.254], [-3.824, -1.768, -9.946], [-8.514, -8.4, -8.534], [-6.695, -4.747, -8.499], [-3.452, -9.582, -8.458], [-5.116, -8.373, -8.479], [-3.351, -4.69, -8.433], [-3.481, -0.13, -8.404], [-1.623, -3.575, -8.396], [-4.997, -3.477, -8.357], [-3.392, -6.012, -6.845], [-8.454, -7.195, -6.834], [-6.754, -5.974, -6.806], [-6.772, -1.182, -6.765], [-5.103, -7.187, -6.78], [-1.669, -2.377, -6.729], [-3.374, -1.208, -6.696], [-5.078, -2.36, -6.675], [-6.773, -4.8, -5.084], [-8.454, -8.354, -5.093], [-3.386, -4.809, -5.108], [-5.072, -8.362, -5.075], [-3.377, 0.024, -5.054], [-5.08, -3.607, -5.054], [-6.763, 0.018, -5.082], [-1.693, -3.603, -5.07], [-5.077, -2.393, -3.384], [-6.769, -5.983, -3.384], [-1.692, -2.393, -3.384], [-3.384, -5.983, -3.384], [-5.077, -7.18, -3.384], [-3.384, -1.197, -3.384], [-8.461, -7.18, -3.384], [-6.769, -1.197, -3.384], [-3.384, 0.0, -1.692], [-5.077, -3.59, -1.692], [-6.769, 0.0, -1.692], [-1.692, -3.59, -1.692], [-3.384, -4.786, -1.692], [-5.077, -8.376, -1.692], [-6.769, -4.786, -1.692], [-8.461, -8.376, -1.692], [-5.077, -7.18, 0.0], [-3.384, -1.197, 0.0], [-8.461, -7.18, 0.0], [-6.769, -1.197, 0.0], [-1.692, -2.393, 0.0], [-3.384, -5.983, 0.0], [-5.077, -2.393, 0.0], [-6.769, -5.983, 0.0], [-3.384, -4.786, 1.692], [-5.077, -8.376, 1.692], [-6.769, -4.786, 1.692], [-8.461, -8.376, 1.692], [-6.769, 0.0, 1.692], [-1.692, -3.59, 1.692], [-3.384, 0.0, 1.692], [-5.077, -3.59, 1.692], [-1.692, -2.393, 3.384], [-3.384, -5.983, 3.384], [-5.077, -2.393, 3.384], [-6.769, -5.983, 3.384], [-8.461, -7.18, 3.384], [-6.769, -1.197, 3.384], [-5.077, -7.18, 3.384], [-3.384, -1.197, 3.384], [-6.766, 0.009, 5.064], [-1.697, -3.6, 5.053], [-3.388, 0.006, 5.074], [-5.08, -3.598, 5.072], [-6.771, -4.798, 5.105], [-8.459, -8.362, 5.081], [-3.392, -4.792, 5.083], [-5.08, -8.369, 5.089], [-1.705, -2.384, 6.694], [-6.77, -1.203, 6.736], [-5.062, -2.392, 6.745], [-3.389, -1.196, 6.758], [-8.467, -7.166, 6.782], [-3.395, -6.011, 6.775], [-5.09, -7.192, 6.808], [-6.767, -5.99, 6.832], [-1.653, -3.536, 8.365], [-3.416, -9.565, 8.396], [-6.807, -9.546, 8.415], [-5.042, -3.596, 8.442], [-8.496, -8.364, 8.456], [-3.367, -4.865, 8.467], [-6.764, -4.72, 8.491], [-5.108, -8.378, 8.52], [-6.753, -1.19, 10.078], [-5.131, -2.414, 10.154], [-3.569, -0.93, 10.246], [-3.416, -6.105, 10.34], [-6.885, -5.312, 10.491], [-2.958, -3.505, 10.578], [-8.174, -7.387, 10.766], [-5.437, -7.362, 10.838], [-1.543, -0.518, 11.853], [-5.304, -0.286, 11.941], [-5.18, -3.334, 12.12], [-7.929, -3.479, 12.334], [-3.46, -7.822, 12.767], [-6.72, -8.412, 12.947], [-6.634, -5.592, 13.167], [-3.263, -4.749, 13.364], [-3.383, -1.787, 13.415], [-6.675, -1.656, 13.551], [-4.887, -9.513, 14.687], [-8.626, -6.507, 14.795], [-8.533, -9.45, 14.725], [-5.253, -3.528, 14.856], [-4.746, -6.452, 14.854], [-1.507, -3.239, 15.013], [-6.61, -1.584, 16.4], [-6.666, -8.03, 16.097], [-3.265, -4.779, 16.359], [-3.382, -8.117, 16.32], [-6.809, -5.063, 16.251], [-3.432, -1.712, 16.281], [-1.784, -0.128, 17.751], [-8.484, -6.629, 17.792], [-5.195, -3.464, 17.731], [-5.017, -6.505, 17.779], [-1.617, -3.147, 17.863], [-4.88, 0.048, 17.745], [-3.511, -1.754, 19.253], [-3.399, -8.213, 19.286], [-6.904, -4.988, 19.225], [-6.668, -8.058, 19.319], [-3.27, -5.02, 19.272], [-6.658, -1.732, 19.35]]}, "structure_relaxed_in_r2scan": {"lattice_angstrom": [[-6.769, 0.0, 0.0], [-3.384, -9.573, 0.0], [0.307, 4.649, 35.581]], "species": ["Pd", "Pd", "Pd", "Pd", "Pd", "Pd", "Ga", "Ga", "Sc", "Ga", "Sc", "Sc", "As", "Pd", "Pd", "Pd", "Pd", "Pd", "Sc", "As", "As", "As", "As", "As", "B", "B", "As", "B", "B", "As", "As", "As", "B", "As", "As", "B", "B", "As", "B", "B", "As", "B", "As", "B", "As", "B", "As", "B", "As", "B", "As", "B", "As", "B", "As", "B", "As", "B", "As", "B", "As", "B", "As", "B", "As", "B", "As", "B", "As", "B", "As", "B", "As", "B", "As", "B", "As", "B", "As", "B", "As", "B", "As", "B", "As", "B", "As", "B", "As", "B", "As", "B", "As", "B", "As", "B", "As", "B", "As", "B", "As", "B", "As", "As", "B", "B", "As", "As", "B", "B", "As", "As", "B", "As", "As", "As", "Sc", "Pd", "Pd", "Pd", "Pd", "Pd", "Pd", "Sc", "Ga", "Sc", "Ga", "Sc", "Ga", "Pd", "Pd", "Pd", "Pd", "Pd", "Pd", "Sc", "Sc", "Sc", "Ga", "Ga", "Ga", "Pd", "Pd", "Pd", "Pd", "Pd", "Pd", "Sc", "Sc", "Sc", "Ga", "Ga", "Ga"], "cartesian_positions_angstrom": [[-5.315, -8.304, -15.027], [-1.928, -1.672, -14.893], [-1.994, -4.925, -14.859], [-8.921, -8.019, -14.832], [-5.264, -4.526, -14.794], [-5.581, -1.56, -14.642], [-3.659, -0.114, -13.547], [-3.774, -6.243, -13.451], [-6.624, -6.708, -13.368], [-7.202, -3.121, -13.24], [-3.479, -3.086, -13.018], [-0.78, -0.038, -12.886], [-8.886, -8.052, -12.277], [-8.37, -5.182, -12.071], [-5.588, -4.566, -11.986], [-5.18, -1.212, -11.861], [-4.56, -7.146, -11.161], [-1.776, -2.727, -10.729], [-6.853, -8.547, -10.602], [-3.487, -4.942, -10.553], [-0.367, -0.821, -10.363], [-6.77, -5.855, -10.247], [-3.834, -1.698, -9.905], [-8.537, -8.387, -8.523], [-6.703, -4.741, -8.495], [-3.461, -9.591, -8.47], [-5.12, -8.382, -8.493], [-3.367, -4.702, -8.446], [-3.493, -0.122, -8.415], [-1.648, -3.59, -8.404], [-5.004, -3.488, -8.355], [-3.403, -6.012, -6.836], [-8.468, -7.192, -6.824], [-6.762, -5.978, -6.796], [-6.782, -1.186, -6.761], [-5.111, -7.2, -6.786], [-1.679, -2.391, -6.733], [-3.383, -1.209, -6.699], [-5.087, -2.36, -6.674], [-6.777, -4.8, -5.082], [-8.461, -8.357, -5.091], [-3.392, -4.807, -5.106], [-5.077, -8.365, -5.074], [-3.381, 0.022, -5.056], [-5.086, -3.607, -5.052], [-6.771, 0.016, -5.079], [-1.696, -3.606, -5.07], [-5.077, -2.393, -3.384], [-6.769, -5.983, -3.384], [-1.692, -2.393, -3.384], [-3.384, -5.983, -3.384], [-5.077, -7.18, -3.384], [-3.384, -1.197, -3.384], [-8.461, -7.18, -3.384], [-6.769, -1.197, -3.384], [-3.384, 0.0, -1.692], [-5.077, -3.59, -1.692], [-6.769, 0.0, -1.692], [-1.692, -3.59, -1.692], [-3.384, -4.786, -1.692], [-5.077, -8.376, -1.692], [-6.769, -4.786, -1.692], [-8.461, -8.376, -1.692], [-5.077, -7.18, 0.0], [-3.384, -1.197, 0.0], [-8.461, -7.18, 0.0], [-6.769, -1.197, 0.0], [-1.692, -2.393, 0.0], [-3.384, -5.983, 0.0], [-5.077, -2.393, 0.0], [-6.769, -5.983, 0.0], [-3.384, -4.786, 1.692], [-5.077, -8.376, 1.692], [-6.769, -4.786, 1.692], [-8.461, -8.376, 1.692], [-6.769, 0.0, 1.692], [-1.692, -3.59, 1.692], [-3.384, 0.0, 1.692], [-5.077, -3.59, 1.692], [-1.692, -2.393, 3.384], [-3.384, -5.983, 3.384], [-5.077, -2.393, 3.384], [-6.769, -5.983, 3.384], [-8.461, -7.18, 3.384], [-6.769, -1.197, 3.384], [-5.077, -7.18, 3.384], [-3.384, -1.197, 3.384], [-6.766, 0.009, 5.063], [-1.696, -3.599, 5.056], [-3.39, 0.01, 5.074], [-5.078, -3.598, 5.071], [-6.769, -4.796, 5.103], [-8.46, -8.365, 5.078], [-3.39, -4.79, 5.085], [-5.08, -8.37, 5.089], [-1.708, -2.374, 6.696], [-6.769, -1.198, 6.733], [-5.062, -2.394, 6.744], [-3.393, -1.188, 6.759], [-8.468, -7.17, 6.782], [-3.388, -6.006, 6.78], [-5.084, -7.195, 6.81], [-6.763, -5.991, 6.833], [-1.646, -3.521, 8.375], [-3.413, -9.563, 8.392], [-6.811, -9.53, 8.421], [-5.037, -3.601, 8.437], [-8.493, -8.351, 8.461], [-3.357, -4.862, 8.491], [-6.769, -4.723, 8.51], [-5.106, -8.378, 8.517], [-6.688, -1.172, 10.061], [-5.095, -2.432, 10.141], [-3.562, -0.895, 10.26], [-3.402, -6.094, 10.341], [-6.85, -5.316, 10.519], [-2.93, -3.476, 10.606], [-8.15, -7.374, 10.806], [-5.416, -7.369, 10.865], [-1.524, -0.56, 11.81], [-5.32, -0.277, 11.945], [-5.16, -3.362, 12.091], [-7.912, -3.475, 12.365], [-3.462, -7.822, 12.806], [-6.685, -8.43, 12.97], [-6.682, -5.614, 13.213], [-3.249, -4.717, 13.389], [-3.415, -1.768, 13.421], [-6.652, -1.667, 13.566], [-4.856, -9.542, 14.667], [-8.653, -6.527, 14.77], [-8.541, -9.447, 14.731], [-5.286, -3.574, 14.832], [-4.737, -6.447, 14.809], [-1.533, -3.151, 15.037], [-6.586, -1.569, 16.413], [-6.64, -8.026, 16.111], [-3.254, -4.779, 16.343], [-3.411, -8.121, 16.312], [-6.846, -5.061, 16.247], [-3.448, -1.701, 16.279], [-1.817, -0.123, 17.773], [-8.512, -6.639, 17.774], [-5.202, -3.496, 17.738], [-4.962, -6.489, 17.748], [-1.6, -3.142, 17.863], [-4.867, 0.068, 17.718], [-3.55, -1.764, 19.233], [-3.405, -8.213, 19.265], [-6.916, -5.023, 19.2], [-6.687, -8.039, 19.322], [-3.262, -5.027, 19.27], [-6.673, -1.745, 19.353]]}}, {"contact_face": "(110)", "contact_strains_percent": [6.8, 6.8], "area_angstrom2": 64.8, "formula": "As48B45Ga14Pd28Sc14", "electron_barrier_eV": 1.6, "hole_barrier_eV": 0.16, "interface_energy_J_per_m2": 0.93, "rough_electron_barriers_at_the_semiconductors_upper_and_lower_faces_from_the_field_in_its_middle_eV": [1.66, 1.54], "k_mesh": [4, 4, 1], "largest_force_eV_per_angstrom": 0.117, "relaxation_settled": true, "thickest_mixed_layer_angstrom": 0.0, "contact_atoms": 56, "contact_atoms_over_3.6_angstrom_from_the_semiconductors": 40, "structure_from_the_learned_potential": {"lattice_angstrom": [[6.769, 4.786, 0.0], [-6.769, 4.786, 0.0], [1.681, 2.226, 34.899]], "species": ["Ga", "Ga", "Sc", "Sc", "Pd", "Pd", "Pd", "Pd", "Pd", "Pd", "Pd", "Pd", "Sc", "Ga", "Ga", "Sc", "As", "As", "As", "As", "B", "B", "B", "As", "As", "As", "B", "B", "B", "B", "As", "B", "As", "B", "As", "B", "As", "B", "As", "B", "As", "B", "As", "B", "As", "B", "As", "B", "As", "B", "As", "B", "As", "B", "As", "B", "As", "B", "As", "B", "As", "B", "As", "B", "As", "B", "As", "B", "As", "B", "As", "B", "As", "B", "As", "B", "As", "B", "As", "B", "As", "B", "As", "B", "As", "B", "As", "B", "B", "As", "As", "As", "As", "B", "B", "As", "As", "B", "B", "B", "B", "As", "As", "B", "B", "As", "As", "As", "As", "Sc", "Sc", "Ga", "Ga", "Pd", "Pd", "Pd", "Pd", "Pd", "Pd", "Pd", "Pd", "Sc", "Sc", "Ga", "Ga", "Pd", "Pd", "Sc", "Sc", "Ga", "Ga", "Pd", "Pd", "Pd", "Pd", "Sc", "Sc", "Ga", "Ga", "Pd", "Pd", "Pd", "Pd", "Sc", "Sc", "Ga", "Ga", "Pd", "Pd"], "cartesian_positions_angstrom": [[-3.374, 6.552, -12.679], [3.39, 6.076, -12.572], [0.15, 6.646, -12.551], [-0.139, 1.861, -12.55], [-1.393, 4.468, -12.472], [-5.365, 4.468, -12.47], [5.155, 4.178, -12.592], [1.625, 4.18, -12.591], [1.975, 7.034, -10.705], [-1.967, 2.246, -10.705], [-1.918, 7.042, -10.684], [1.928, 2.255, -10.685], [-3.378, 4.522, -10.492], [-0.01, 3.855, -10.313], [0.014, 8.645, -10.314], [3.387, 4.408, -9.672], [-1.633, 1.254, -8.469], [1.636, 6.042, -8.472], [1.716, 1.206, -8.456], [-1.71, 5.991, -8.457], [0.012, 0.053, -8.43], [-0.008, 4.839, -8.431], [-3.384, 4.866, -8.18], [3.388, 3.643, -6.884], [0.0, 8.398, -6.781], [0.004, 3.613, -6.78], [-1.674, 2.4, -6.763], [1.679, 7.186, -6.763], [1.711, 2.433, -6.756], [-1.706, 7.218, -6.755], [-3.382, 3.548, -6.725], [-3.383, 4.786, -5.047], [1.691, 5.977, -5.081], [0.003, 0.002, -5.073], [-1.691, 5.988, -5.08], [0.0, 4.79, -5.072], [-1.686, 1.191, -5.08], [3.387, 4.778, -5.115], [-5.075, 5.989, -5.082], [-1.692, 7.18, -3.384], [-3.384, 3.59, -3.384], [1.692, 2.393, -3.384], [0.0, 8.376, -3.384], [1.692, 7.18, -3.384], [0.0, 3.59, -3.384], [-1.692, 2.393, -3.384], [3.384, 3.59, -3.384], [-6.769, 4.786, -1.692], [-1.692, 5.983, -1.692], [3.384, 4.786, -1.692], [-5.077, 5.983, -1.692], [-3.384, 4.786, -1.692], [1.692, 5.983, -1.692], [0.0, 4.786, -1.692], [-1.692, 1.197, -1.692], [1.692, 2.393, 0.0], [0.0, 8.376, 0.0], [-1.692, 2.393, 0.0], [3.384, 3.59, 0.0], [-1.692, 7.18, 0.0], [-3.384, 3.59, 0.0], [1.692, 7.18, 0.0], [0.0, 3.59, 0.0], [3.384, 4.786, 1.692], [-5.077, 5.983, 1.692], [0.0, 4.786, 1.692], [-1.692, 1.197, 1.692], [-6.769, 4.786, 1.692], [-1.692, 5.983, 1.692], [-3.384, 4.786, 1.692], [1.692, 5.983, 1.692], [-1.692, 2.393, 3.384], [3.384, 3.59, 3.384], [1.692, 7.18, 3.384], [0.0, 3.59, 3.384], [1.692, 2.393, 3.384], [0.0, 8.376, 3.384], [-1.692, 7.18, 3.384], [-3.384, 3.59, 3.384], [-0.006, 4.785, 5.075], [-1.694, 1.203, 5.093], [-3.383, 4.784, 5.075], [1.692, 5.982, 5.069], [3.388, 4.785, 5.073], [-5.08, 5.981, 5.068], [-0.009, -0.003, 5.074], [-1.694, 5.986, 5.092], [1.688, 2.401, 6.741], [1.688, 7.188, 6.742], [-3.385, 3.586, 6.765], [-0.008, 8.37, 6.76], [-0.008, 3.585, 6.764], [3.384, 3.584, 6.758], [-1.697, 2.38, 6.817], [-1.696, 7.164, 6.814], [1.687, 5.991, 8.417], [1.685, 1.204, 8.417], [-0.012, 0.013, 8.427], [-0.014, 4.801, 8.436], [-3.383, 4.8, 8.438], [3.385, 4.797, 8.427], [-1.698, 6.014, 8.578], [-1.699, 1.222, 8.573], [1.678, 2.408, 10.064], [1.684, 7.195, 10.064], [0.046, 3.641, 10.119], [0.053, 8.426, 10.106], [-3.448, 3.637, 10.12], [3.313, 3.635, 10.106], [-1.695, 1.986, 11.369], [-1.695, 6.811, 11.393], [1.687, 1.322, 11.868], [1.684, 6.11, 11.867], [-3.078, 4.582, 12.325], [3.662, 4.576, 12.308], [6.476, 4.578, 12.313], [-0.323, 4.586, 12.326], [0.189, 6.736, 13.978], [0.214, 1.823, 14.078], [3.159, 6.612, 14.072], [-3.586, 6.736, 13.975], [-5.027, 4.148, 14.115], [1.631, 4.148, 14.11], [5.07, 3.694, 14.181], [-1.698, 3.528, 14.162], [-0.152, 3.624, 16.249], [-0.14, 8.493, 16.227], [-1.697, 1.286, 16.134], [-1.7, 6.066, 15.917], [1.799, 1.566, 16.159], [1.58, 6.349, 16.157], [-3.242, 3.619, 16.252], [3.506, 3.707, 16.227], [-3.335, 6.107, 18.255], [3.166, 6.028, 18.163], [-5.054, 3.786, 18.222], [1.657, 3.787, 18.227], [-1.694, 3.97, 18.224], [5.069, 3.593, 18.247], [0.206, 1.241, 18.164], [-0.059, 6.107, 18.258], [-0.17, 3.64, 20.224], [-0.087, 8.545, 20.249], [-1.699, 1.344, 20.134], [-1.699, 6.134, 20.574], [1.698, 1.521, 20.26], [1.682, 6.31, 20.26], [-3.229, 3.644, 20.221], [3.457, 3.763, 20.254]]}, "structure_relaxed_in_r2scan": {"lattice_angstrom": [[6.769, 4.786, 0.0], [-6.769, 4.786, 0.0], [1.682, 2.179, 34.913]], "species": ["Ga", "Ga", "Sc", "Sc", "Pd", "Pd", "Pd", "Pd", "Pd", "Pd", "Pd", "Pd", "Sc", "Ga", "Ga", "Sc", "As", "As", "As", "As", "B", "B", "B", "As", "As", "As", "B", "B", "B", "B", "As", "B", "As", "B", "As", "B", "As", "B", "As", "B", "As", "B", "As", "B", "As", "B", "As", "B", "As", "B", "As", "B", "As", "B", "As", "B", "As", "B", "As", "B", "As", "B", "As", "B", "As", "B", "As", "B", "As", "B", "As", "B", "As", "B", "As", "B", "As", "B", "As", "B", "As", "B", "As", "B", "As", "B", "As", "B", "B", "As", "As", "As", "As", "B", "B", "As", "As", "B", "B", "B", "B", "As", "As", "B", "B", "As", "As", "As", "As", "Sc", "Sc", "Ga", "Ga", "Pd", "Pd", "Pd", "Pd", "Pd", "Pd", "Pd", "Pd", "Sc", "Sc", "Ga", "Ga", "Pd", "Pd", "Sc", "Sc", "Ga", "Ga", "Pd", "Pd", "Pd", "Pd", "Sc", "Sc", "Ga", "Ga", "Pd", "Pd", "Pd", "Pd", "Sc", "Sc", "Ga", "Ga", "Pd", "Pd"], "cartesian_positions_angstrom": [[-3.377, 6.538, -12.669], [3.389, 6.128, -12.581], [0.134, 6.673, -12.567], [-0.125, 1.886, -12.569], [-1.37, 4.47, -12.465], [-5.39, 4.471, -12.464], [5.138, 4.196, -12.59], [1.64, 4.197, -12.588], [1.968, 7.025, -10.705], [-1.961, 2.237, -10.705], [-1.927, 7.056, -10.689], [1.933, 2.267, -10.692], [-3.378, 4.518, -10.506], [-0.023, 3.79, -10.241], [0.029, 8.58, -10.242], [3.385, 4.372, -9.555], [-1.624, 1.275, -8.476], [1.627, 6.061, -8.477], [1.706, 1.198, -8.476], [-1.704, 5.985, -8.476], [0.002, 0.046, -8.421], [0.001, 4.833, -8.422], [-3.384, 4.899, -8.17], [3.385, 3.603, -6.839], [-0.011, 8.397, -6.771], [0.013, 3.61, -6.771], [-1.678, 2.419, -6.764], [1.679, 7.206, -6.764], [1.71, 2.418, -6.738], [-1.708, 7.203, -6.738], [-3.384, 3.566, -6.713], [-3.384, 4.798, -5.041], [1.69, 5.979, -5.085], [-0.005, 0.004, -5.063], [-1.687, 5.974, -5.075], [0.006, 4.791, -5.063], [-1.69, 1.193, -5.085], [3.385, 4.785, -5.109], [-5.081, 5.974, -5.075], [-1.692, 7.18, -3.384], [-3.384, 3.59, -3.384], [1.692, 2.393, -3.384], [0.0, 8.376, -3.384], [1.692, 7.18, -3.384], [0.0, 3.59, -3.384], [-1.692, 2.393, -3.384], [3.384, 3.59, -3.384], [-6.769, 4.786, -1.692], [-1.692, 5.983, -1.692], [3.384, 4.786, -1.692], [-5.077, 5.983, -1.692], [-3.384, 4.786, -1.692], [1.692, 5.983, -1.692], [0.0, 4.786, -1.692], [-1.692, 1.197, -1.692], [1.692, 2.393, 0.0], [0.0, 8.376, 0.0], [-1.692, 2.393, 0.0], [3.384, 3.59, 0.0], [-1.692, 7.18, 0.0], [-3.384, 3.59, 0.0], [1.692, 7.18, 0.0], [0.0, 3.59, 0.0], [3.384, 4.786, 1.692], [-5.077, 5.983, 1.692], [0.0, 4.786, 1.692], [-1.692, 1.197, 1.692], [-6.769, 4.786, 1.692], [-1.692, 5.983, 1.692], [-3.384, 4.786, 1.692], [1.692, 5.983, 1.692], [-1.692, 2.393, 3.384], [3.384, 3.59, 3.384], [1.692, 7.18, 3.384], [0.0, 3.59, 3.384], [1.692, 2.393, 3.384], [0.0, 8.376, 3.384], [-1.692, 7.18, 3.384], [-3.384, 3.59, 3.384], [-0.006, 4.788, 5.075], [-1.694, 1.198, 5.089], [-3.381, 4.788, 5.075], [1.691, 5.976, 5.064], [3.388, 4.789, 5.074], [-5.078, 5.975, 5.064], [-0.006, 0.002, 5.073], [-1.694, 5.984, 5.088], [1.69, 2.402, 6.73], [1.691, 7.189, 6.73], [-3.384, 3.58, 6.761], [-0.003, 8.365, 6.757], [-0.004, 3.58, 6.761], [3.384, 3.579, 6.757], [-1.694, 2.385, 6.805], [-1.694, 7.172, 6.803], [1.69, 5.996, 8.409], [1.688, 1.209, 8.408], [-0.002, 0.016, 8.425], [-0.002, 4.806, 8.431], [-3.389, 4.805, 8.432], [3.38, 4.803, 8.426], [-1.695, 5.995, 8.534], [-1.695, 1.204, 8.535], [1.684, 2.39, 10.068], [1.691, 7.177, 10.068], [0.054, 3.634, 10.12], [0.058, 8.414, 10.107], [-3.446, 3.634, 10.122], [3.318, 3.626, 10.107], [-1.696, 1.984, 11.278], [-1.696, 6.783, 11.283], [1.686, 1.256, 11.809], [1.687, 6.044, 11.809], [-3.081, 4.605, 12.319], [3.659, 4.584, 12.308], [6.484, 4.584, 12.309], [-0.314, 4.604, 12.317], [0.183, 6.724, 13.994], [0.208, 1.81, 14.089], [3.166, 6.597, 14.087], [-3.578, 6.725, 13.994], [-5.022, 4.156, 14.109], [1.627, 4.156, 14.107], [5.071, 3.724, 14.181], [-1.697, 3.564, 14.145], [-0.167, 3.688, 16.234], [-0.138, 8.532, 16.216], [-1.697, 1.336, 16.166], [-1.699, 6.123, 15.965], [1.783, 1.617, 16.142], [1.592, 6.401, 16.141], [-3.227, 3.684, 16.233], [3.509, 3.747, 16.216], [-3.423, 6.122, 18.259], [3.133, 6.027, 18.166], [-5.045, 3.77, 18.239], [1.65, 3.771, 18.24], [-1.698, 4.023, 18.227], [5.07, 3.577, 18.243], [0.241, 1.239, 18.167], [0.028, 6.121, 18.26], [-0.188, 3.669, 20.237], [-0.109, 8.524, 20.26], [-1.698, 1.339, 20.133], [-1.698, 6.148, 20.575], [1.672, 1.522, 20.284], [1.704, 6.31, 20.284], [-3.209, 3.669, 20.238], [3.484, 3.737, 20.262]]}}], "notes_on_the_results": {"notes": ["in cells 1 and 2 the two interfaces together are rich in the semiconductor's anions, as the search could choose among a face's endings and add atoms; a real contact with fewer to draw on could have another barrier", "at hole barriers under 0.23 eV the Fermi level is inside r²SCAN's own valence band, whose holes may hold the barrier up", "in 1 of its 2 cells the two crystals have mixed, so the interface isn't abrupt: the barrier there is that of the mixed layer found, and not of the contact's own crystal and face, and the interface energy includes the heat of that reaction, as far as this thin cell and short search let it go", "the search could add or remove atoms at the chemical potentials given, as if from a reservoir, and the interface energy includes what that gained; had the two crystals been their only source, with pure elements left over, the same cells would give 1.24 J/m², or less if those elements reacted in turn"]}, "run_times": ["structure search with the learned potential PET-MAD, 2 runs (149 to 153 atoms): 732 to 1,038 s each on 16 vCPUs (AMD EPYC).", "r²SCAN relaxation in our DFT code, 2 runs (149 to 153 atoms): 142 to 261 s each on 16 vCPUs (AMD EPYC, Intel Xeon).", "r²SCAN single point in our DFT code (153 atoms): 1,397 s on 16 vCPUs (AMD EPYC).", "r²SCAN single point in our DFT code (149 atoms): 229 s on 16 vCPUs (AMD EPYC)."]}